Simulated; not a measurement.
{"formula": "Y6BiS4", "space_group": "Cmcm", "property": "plasma frequency and Fermi velocity", "method": {"name": "r²SCAN", "program": "The DFT code and BoltzTraP2 26.3.1", "known_error": "In our tests on 28 metals, its plasma frequencies missed the measured ones by 13% in the median and were mostly too high, most of all in the magnets Fe and FeSn, at 1.7 and 2.6 times the measured."}, "notes": ["BoltzTraP2 interpolated the bands from 525 irreducible k-points. The sums over the Fermi surface are at 300 K, without spin–orbit coupling. The plasma frequency is Drude's, unscreened. All electrons are taken to have one mean free path λ, which isn't calculated. Correlations that make electrons heavier are left out."], "values": {"plasma_frequency_eV": 2.36, "rms_fermi_velocity_1e5_m_per_s": 2.73, "resistivity_times_mean_free_path_1e-16_ohm_m2": 27.6, "lowest_plasma_frequency_eV": 2.15, "highest_plasma_frequency_eV": 2.66, "resistivity_times_mean_free_path_along_best_axis_1e-16_ohm_m2": 22.8, "resistivity_times_mean_free_path_along_worst_axis_1e-16_ohm_m2": 37.2}, "structure": {"cell": {"a": 4.015, "b": 12.906, "c": 20.088}, "sites": [["Y", "4a", 0, 0, 0], ["Y", "4c", 0, 0.152, 0.25], ["Y", "8f", 0, 0.2715, 0.587], ["Y", "8f", 0, 0.459, 0.1577], ["Bi", "4c", 0, 0.835, 0.25], ["S", "8f", 0, 0.0925, 0.1214], ["S", "8f", 0, 0.3609, 0.038]], "relaxed_in": "r²SCAN", "starting_structure": "a calculated one from the Alexandria database"}, "ground_state": {"method": "r²SCAN", "program": "dft", "energy_above_hull_meV_per_atom": 11, "magnetic_order": "none"}, "notes_on_the_results": {"notes": ["The plasma frequency is 2.66 eV along a, 2.24 along c and 2.15 along b, with a root mean square of 2.36. On their own k-mesh, these sums have 0.68 states per eV and atom at the Fermi level.", "The resistivity times λ is 22.8 × 10⁻¹⁶ Ω m² along a, 26.3 along c and 37.2 along b, with a harmonic mean of 27.6."]}, "run_times": {"this_property": ["r²SCAN single point with band energies, 7 runs (22 atoms, 80 k-points): from 19 s (bands at 44 k-points) to 84 s (bands at 525 k-points) on 16 vCPUs (AMD EPYC), summing to 5.9 min.", "BoltzTraP2, band interpolation and Boltzmann transport, 4 runs (22 atoms, 11 bands): from 3 s (44 irreducible k-points) to 5 s (525 irreducible k-points) on 4 vCPUs (AMD EPYC), summing to 17 s.", "Together these used 96 vCPU-minutes."]}}